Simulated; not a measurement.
{"formula": "BiTaO4", "space_group": "Pnc2", "property": "lattice thermal conductivity", "of": {"temperature_K": 300}, "method": {"name": "harmonic phonons by finite displacements in r²SCAN", "program": "Our DFT code for the forces and phonopy 4.13 for the interpolation, with our own scripts for the force constants and sums", "known_error": "In our tests of r²SCAN, 11 of 136 crystals with a measured structure had an imaginary mode, and in 7 crystals whose lowest mode was at 20i to 73i cm⁻¹, VASP's lay within 9 cm⁻¹ of it."}, "notes": ["Wavevectors q are in the reciprocal axes of the conventional cell.", "The vibrations are calculated without spin–orbit coupling, which can shift them with such heavy atoms.", "The remaining notes are on the crystal's structure and ground state.", "With spin–orbit coupling a gap in r²SCAN is usually too narrow, so it needn't be nearer the real one than the gap without."], "caution": "Some of these results are doubtful; see the notes after them.", "structure": {"cell": {"a": 5.431, "b": 5.301, "c": 5.718}, "sites": [["Bi", "2a", 0, 0, 0], ["Ta", "2b", 0.5, 0, 0.3983], ["O", "4c", 0.2023, 0.1644, 0.3031], ["O", "4c", 0.3573, 0.742, 0.1037]], "relaxed_in": "r²SCAN", "starting_structure": "a calculated one from the Alexandria database"}, "values": {"conductivity_W_per_m_K": null}, "ground_state": {"method": "r²SCAN", "program": "our DFT code", "energy_above_hull_meV_per_atom": 61, "magnetic_order": "none"}, "notes_on_the_results": {"notes": ["No conductivity was calculated, since the Boltzmann equation needs every phonon to be real.", "There are imaginary modes at 1 of the 8 wavevectors that were calculated. The lowest calculated mode is 58i cm⁻¹ at q = (1/2, 0, 0). It has 98% of its kinetic energy on O. O moves furthest. So the crystal would distort at 0 K, unless zero-point motion prevents it. Heat can make such a structure stable, which harmonic phonons can't show.", "The remaining notes are on the crystal's structure and ground state.", "The crystal lies 61 meV per atom above another structure of this formula, a measured one (COD 1532721) in space group Pnna.", "Without spin–orbit coupling, a wide gap in r²SCAN of an oxide of Bi is typically within about 10% of the measured edge of absorption."]}, "run_times": {"this_property": ["Our DFT code, r²SCAN single point, 85 runs: from 13 s (12 atoms, 64 k-points) to 34 s (24 atoms, 32 k-points) on 4 vCPUs (AMD EPYC), summing to 36 min.", "Our DFT code, r²SCAN DFPT permittivity and Born charges with their ground state (12 atoms, 54 k-points, further k-points of its own for the field's response): 10 s on 16 vCPUs (AMD EPYC).", "phonopy, phonon spectrum and thermal properties from given force constants (12 atoms): 4 s on 4 vCPUs (Intel Xeon).", "phonopy, phonon density of states from given force constants (12 atoms): 2 s on 4 vCPUs (Intel Xeon).", "Together these used 2.5 vCPU-hours."]}}